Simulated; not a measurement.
{"formula": "YbCoH3", "space_group": "Pm-3m", "property": "magnetic ground state among collinear orders", "method": {"name": "r²SCAN", "program": "dft", "known_error": "On insulators without a U in our tests, it told rightly whether a magnet has a net moment or is an antiferromagnet in 124 of 135, missed measured ordered moments by 0.4 μB on average, and gave an order to 9 of 22 that really have none. Its competing phases and elements may have used any of our builds. Put on one zero, their energies agreed within 0.13 meV per atom in nine of ten, but about one magnetic run in fifty ended in another state."}, "notes": ["The moments are spins alone, and a site's is that within a sphere whose radius is about 0.4 of its atom's shortest bond.", "The values with spin–orbit coupling rest on a further run, with no atom moved and the spins started along c. All the others leave it out.", "r²SCAN binds trivalent Yb too weakly, by about 0.6 eV for each Yb atom beyond its usual error, and divalent YbCl₂ by 0.4, in our tests against measurement.", "r²SCAN puts ytterbium's filled 4f states too high, so the real gap may be much wider than r²SCAN's.", "The ground state's two gaps alone don't show whether spin–orbit coupling has inverted the bands.", "With spin–orbit coupling a gap in r²SCAN is usually too narrow, unless the bands are inverted, so it needn't be nearer the real one than the gap without.", "r²SCAN puts the magnetic metals Cr, Fe and Co too low in energy beside many of their compounds, so this crystal's energy above the hull may be too high."], "caution": "Some of these results are doubtful; see the notes after them.", "values": {"magnetic_order": "antiferromagnetic", "kind_of_order_is_decided_in_this_method": true, "net_moment_μB_per_formula_unit": 0.0, "site_moments_μB": {"Co": [1.37, -1.37]}, "with_spin_orbit": {"sizes_of_spin_moments_μB": {"Co": 1.33}}, "without_it_on_the_same_k_points": {"sizes_of_spin_moments_μB": {"Co": 1.37}}, "list_of_orders": [{"order": "the ground state's order (spins opposed in all of the Co–Co pairs at 3.53 Å)", "energy_meV_per_magnetic_atom": -316}, {"order": "spins opposed in 2/3 of the Co–Co pairs at 3.53 Å", "energy_meV_per_magnetic_atom": -258}, {"order": "spins opposed in 1/3 of the Co–Co pairs at 3.53 Å", "energy_meV_per_magnetic_atom": -147}, {"order": "parallel spins", "energy_meV_per_magnetic_atom": 0}]}, "structure": {"cell": {"a": 3.506}, "sites": [["Yb", "1a", 0, 0, 0], ["Co", "1b", 0.5, 0.5, 0.5], ["H", "3c", 0, 0.5, 0.5]], "relaxed_in": "r²SCAN", "starting_structure": "a guess, made by putting other elements into a known structure and scaling its cell"}, "ground_state": {"method": "r²SCAN", "program": "dft", "energy_above_hull_meV_per_atom": 2}, "notes_on_the_results": {"notes": ["By their coarse meshes of k-points, the list's energies can be several meV off.", "Spins are opposed in all of the Co–Co pairs at 3.51 Å and in none at 4.96 Å. The spins form alternating (111) layers, 2.0 Å apart.", "This is the lowest state found from five collinear starts. The list's distances and energies, per Co, are from rougher runs with fewer k-points, on the structure relaxed from parallel spins. With the two compared states relaxed and with the full k-points, this state lies 321 meV per Co below parallel spins. The list leaves out the state without moments, which lies at +162."]}}